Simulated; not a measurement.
{"formula": "InBr3", "space_group": "C2/m", "property": "relaxed structure and formation energy", "method": {"name": "r²SCAN+rVV10", "program": "dft", "known_error": "On layered crystals in our tests, it missed measured formation enthalpies by 0.08 eV per atom and volumes by 1.9% on average. Its competing phases and elements may have used one too. Put on one zero, their energies agreed within 0.13 meV per atom in nine of ten, but about one magnetic run in fifty ended in another state."}, "notes": ["A learned potential took the relaxation's first steps, and DFT finished it. No distortion of lower symmetry was looked for, except any that an order of spins or orbitals brings, so the crystal may be unstable against one.", "The hull is built from a list of measured and predicted phases of these elements, in the same method. Most of those were relaxed by a learned potential and then loosely by DFT, which in a few left the potential's cell as it was.", "A label such as Br1 counts that element's sites, in the structure's order.", "The formation energy is relative to fcc In and solid Br₂.", "The gap of a halide in r²SCAN+rVV10 is typically 25 to 35% too narrow, by our tests."], "values": {"formation_energy_eV_per_atom": -1.007, "energy_above_hull_meV_per_atom": 0, "cohesive_energy_eV_per_atom": 2.78, "band_gap_eV": 3.01, "gap_is_direct": false, "least_direct_gap_eV": 3.12, "density_g_per_cm3": 4.76, "volume_Å3_per_atom": 30.93, "magnetic_order": "none", "dimensions_of_bonding": 2, "is_polar": false, "nearest_neighbours_Å": {"In–Br": 2.69}, "neighbours": {"In": "6 Br at 2.69 Å [InBr₆ octahedron]", "Br1": "2 In at 2.69 Å (92° apart)", "Br2": "2 In at 2.69 Å (93° apart)"}, "shortest_distances_of_other_pairs_Å": {"In–In": 3.88}, "lowest_mixture_of_other_formulas": [{"formula": "InBr4", "space_group": "C2/m", "share_of_atoms": 0.625, "formation_energy_eV_per_atom": -0.752, "structure_is_from": "Alexandria"}, {"formula": "InBr2", "space_group": "Pnna", "share_of_atoms": 0.375, "formation_energy_eV_per_atom": -0.891, "structure_is_from": "the Materials Project"}], "energy_above_that_mixture_meV_per_atom": -203}, "measured": ["Measured at an unlisted temperature: a = 6.646 Å, b = 11.641 Å, c = 6.633 Å and β = 108.99° (Staffel and Meyer, Zeitschrift für anorganische und allgemeine Chemie 563, 27, 1988; COD 1539511). The relaxed volume is 2.0% larger. In the measured cell, the relaxed fractional coordinates put every atom within 0.03 Å of its measured place.", "The measured enthalpy of formation is −1.111 eV per atom, at 298 K, taken here to be of the form with space group C2/m (quoted by Wikipedia). Measured enthalpies take bromine as liquid, and the calculation as solid.", "The measured melting point is 693 K (quoted by Wikipedia).", "A measured enthalpy of formation is usually for about 298 K, and from the elements in their standard states. It includes zero-point motion and the heat that the compound and its elements take up from 0 K, which a calculated formation energy leaves out.", "Measured: cohesive energy 2.59 eV per atom (heats of formation).", "Measured: density 4.74 g/cm³ (monoclinic).", "Measured: density 4.74 g/cm³ (298 K).", "Measured: formation enthalpy -97.2 kcal/mol (298 K).", "Measured: formation enthalpy -428.8 kJ/mol (at 298 K).", "Measured: formation enthalpy -429 kJ/mol (298 K).", "Measured: volume 30.33 Å³/atom (diffraction)."], "structure": {"cell": {"a": 6.729, "b": 11.648, "c": 6.683, "beta": 109.16}, "sites": [["In", "4g", 0, 0.1665, 0], ["Br", "4i", 0.2321, 0, 0.2477], ["Br", "8j", 0.2474, 0.173, 0.7556]], "relaxed_in": "r²SCAN+rVV10", "before_relaxation": {"source": "a measured one from the Crystallography Open Database", "space_group": "C2/m", "cell": {"a": 6.646, "b": 11.641, "c": 6.633, "beta": 108.99}, "sites": [["In", "4g", 0, 0.1666, 0], ["Br", "4i", 0.2309, 0, 0.2462], ["Br", "8j", 0.2466, 0.1746, 0.7579]]}}, "notes_on_the_results": {"notes": ["Through its 6 Br, In shares edges with 3 In.", "The strongest bonds, judged by their lengths, form layers, and the shortest contact between those is Br–Br at 3.87 Å.", "Learned potentials relaxed some other structures of this formula and put them higher, and DFT didn't calculate them. The nearest are in space groups P2_1/c and P6_3/mmc, and are estimated to lie about 100 and 170 meV per atom higher.", "The relaxed crystal is itself among the listed phases, one from the Materials Project, and the Materials Project or the COD lists a sample in its space group.", "No moments survive from a start with parallel spins.", "The band gap is indirect, from the zone-boundary point k = (0, 1, 0) to Γ. The least direct gap lies at Γ. Here k is in the reciprocal axes of the conventional cell."]}, "run_times": {"relaxation_and_ground_state": ["r²SCAN+rVV10 single point (8 atoms, 32 k-points, spin-polarised): 16 s on 4 vCPUs (AMD EPYC).", "r²SCAN+rVV10 relaxation (8 atoms, 32 k-points, 7 steps): 21 s on 4 vCPUs (AMD EPYC).", "r²SCAN+rVV10 relaxation (8 atoms, 180 k-points, 2 steps): 4 s on 16 vCPUs (AMD EPYC).", "r²SCAN+rVV10 single point with band energies (8 atoms, 36 k-points, bands at 68 k-points): 6 s on 16 vCPUs (Intel Xeon).", "r²SCAN+rVV10 single point with band energies (8 atoms, 36 k-points, bands at 10 k-points): 7 s on 4 vCPUs (AMD EPYC).", "Together these used 5.6 vCPU-minutes."]}}